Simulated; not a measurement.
{"formula": "SrCrTeO6", "space_group": "P-31c", "property": "magnetic ground state among collinear orders", "method": {"name": "r²SCAN", "program": "dft", "known_error": "On insulators without a U in our tests, it told rightly whether a magnet has a net moment or is an antiferromagnet in 124 of 135, missed measured ordered moments by 0.4 μB on average, and gave an order to 9 of 22 that really have none. Its competing phases and elements may have used one too. Put on one zero, their energies agreed within 0.13 meV per atom in nine of ten, but about one magnetic run in fifty ended in another state."}, "notes": ["The moments are spins alone, and a site's is that within a sphere whose radius is about 0.4 of its atom's shortest bond.", "The values with spin–orbit coupling rest on a further run, with no atom moved and the spins started along c. All the others leave it out.", "The nearest spins form triangles, whose three spins can't all be opposed. So a non-collinear order, which this search leaves out, may be lower."], "caution": "Some of these results are doubtful; see the notes after them.", "values": {"magnetic_order": "antiferromagnetic", "kind_of_order_is_decided_in_this_method": true, "net_moment_μB_per_formula_unit": 0.0, "site_moments_μB": {"Cr": [1.64, -1.64], "O": [0.05, -0.05, 0.0]}, "with_spin_orbit": {"sizes_of_spin_moments_μB": {"Cr": 1.64}}, "without_it_on_the_same_k_points": {"sizes_of_spin_moments_μB": {"Cr": 1.64}}, "list_of_orders_from_another_structure_or_filling": [{"order": "spins opposed in 2/3 of the Cr–Cr pairs at 5.12 Å and 2/3 at 6.15 Å", "energy_meV_per_magnetic_atom": -79}, {"order": "the ground state's order (spins opposed in 2/3 of the Cr–Cr pairs at 5.12 Å and half at 6.15 Å)", "energy_meV_per_magnetic_atom": -79}, {"order": "spins opposed in 2/3 of the Cr–Cr pairs at 5.12 Å and 1/3 at 6.15 Å", "energy_meV_per_magnetic_atom": -70}, {"order": "parallel spins", "energy_meV_per_magnetic_atom": 0}]}, "structure": {"cell": {"a": 5.118, "c": 10.789}, "sites": [["Sr", "2b", 0, 0, 0], ["Cr", "2c", "1/3", "2/3", 0.25], ["Te", "2d", "2/3", "1/3", 0.25], ["O", "12i", -0.0021, 0.3826, 0.6499]], "relaxed_in": "r²SCAN", "starting_structure": "a calculated one from the Alexandria database"}, "ground_state": {"method": "r²SCAN", "program": "dft", "energy_above_hull_meV_per_atom": 13}, "notes_on_the_results": {"notes": ["By their coarse meshes of k-points, the list's energies can be several meV off.", "Spins are opposed in 2/3 of the Cr–Cr pairs at 5.12 Å and in half at 6.15 Å.", "This is the lowest state found from 14 collinear starts. The list's distances and energies, per Cr, are from rougher runs with fewer k-points, on the structure to which parallel spins first relaxed. With the two compared states relaxed and with the full k-points, this state lies 2.5 meV per Cr below parallel spins. The order that is lowest in the list ends 4.0 meV per Cr above this one. The list leaves out further states, from +2.1 up. In the list, the state at 0 is a metal.", "Parallel spins gain 173 meV per Cr on leaving the crystal's symmetry, under which the electrons share a degenerate level's orbitals equally. That comes from filling some of those orbitals rather than others, together with the distortion, and mostly from the filling if the atoms hardly move. The comparison of the orders allows for it.", "In its magnetic order, a distortion strains the crystal by up to 1.8% and shifts atoms by up to 0.07 Å, which is averaged out in the structure that is given. Before that averaging, Cr has 6 O (2 at 1.84, 1 at 1.95 and 3 at 1.96 Å).", "The list is from before parallel spins gained 173 meV per Cr, so its differences hold much of that gain, and aren't couplings of the spins.", "Without a U, the gap in r²SCAN of a compound with moments on an open d shell can be several times too narrow."]}}